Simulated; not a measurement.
{"formula": "Y3Co4Si4", "space_group": "I-43m", "property": "electric field gradients and quadrupole couplings", "method": {"name": "r²SCAN", "program": "dft", "known_error": "In our tests on 74 crystals, none a known magnet or with a U, 83 quadrupole couplings lay typically 10% from the measured ones, but small ones can be far off, and in four salts with nearly degenerate d orbitals Fe's Mössbauer splittings were mostly 1.6 to 3 times too large."}, "notes": ["The gradients are for atoms at rest. Vzz is the tensor's principal value of largest size. A coupling is the size of eQVzz/h, for the isotope's tabulated quadrupole moment Q (Stone, IAEA, INDC(NDS)-0833, 2021).", "The gradients are those of the magnetic state, whose order, uneven filling of the orbitals or slight distortion can give a site a gradient or an asymmetry that the structure's symmetry forbids. Where it makes a site's atoms differ, the largest is given. An NQR line leaves out the hyperfine field of that order, which would split it.", "The remaining notes are on the crystal's structure and ground state.", "r²SCAN puts the magnetic metals Cr, Fe and Co too low in energy beside many of their compounds, so one that has been made can seem unstable, most of all where that element is among its competing phases.", "r²SCAN can give a metal moments that are too large, or that the real one lacks, and can choose the wrong order."], "caution": "Some of these results are doubtful; see the notes after them.", "values": {"sites": {"Y": {"Vzz_1e21_V_per_m2": -18.2, "asymmetry": 0.0}, "Co": {"Vzz_1e21_V_per_m2": -0.14, "asymmetry": 0.0, "Vzz_axis": "along ⟨111⟩ (towards a neighbouring Si)", "isotope": "59Co", "quadrupole_coupling_size_MHz": 1.41, "highest_NQR_line_MHz": 0.303}, "Si": {"Vzz_1e21_V_per_m2": -4.33, "asymmetry": 0.0}}}, "structure": {"cell": {"a": 7.085}, "sites": [["Y", "6b", 0, 0.5, 0.5], ["Co", "8c", 0.1319, 0.1319, 0.1319], ["Si", "8c", 0.3124, 0.3124, 0.3124]], "relaxed_in": "r²SCAN", "starting_structure": "a calculated one from the Alexandria database"}, "ground_state": {"method": "r²SCAN", "program": "dft", "energy_above_hull_meV_per_atom": 51, "magnetic_order": "antiferromagnetic"}, "notes_on_the_results": {"notes": ["At Co, a coarser mesh of k-points changes the gradient by 8%.", "Among the atoms of Co, Vzz lies along 4 different directions.", "By Löwdin's projections, Co's d orbitals hold 7.95 electrons, and dxy + dx²−y² − (dxz + dyz)/2 − dz² is +0.04, with z along the axis of Vzz. These counts move charge from anions to cations, so they compare only between sites with like neighbours, and to about 0.03 electron. A positive imbalance makes Vzz more positive, but uneven p orbitals, which aren't counted, often outweigh it.", "At Y and Si, a coarser mesh of k-points may change the gradient by up to a quarter, or by 0.04 × 10²¹ V/m² where it is small."]}, "run_times": {"this_property": ["r²SCAN single point with electric field gradients, 2 runs (22 atoms, spin-polarised): 51 s (256 k-points) and 71 s (9×9×9 k-mesh) on 16 vCPUs (Intel Xeon).", "r²SCAN single point (22 atoms, 256 k-points, spin-polarised): 43 s on 16 vCPUs (Intel Xeon).", "Together these used 44 vCPU-minutes."]}}